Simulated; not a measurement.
{"formula": "SrMoO3", "space_group": "P-1", "property": "band gap", "method": {"name": "HSE06, without phonons or spin–orbit coupling", "program": "dft", "known_error": "In our one test on a magnet of a 4d or 5d metal HSE06's gap was about 2 eV wider than the measured one, and in 44 magnetic insulators of 3d metals it missed by 0.7 eV on average."}, "notes": ["Those differ slightly, which adds to the error of any difference between the runs, and can by itself fail a check.", "Whether the gap is direct is judged in the zone of the magnetic cell, which is twice as large as the crystal's primitive cell and folds its bands.", "An atomic sphere holds only a third to three quarters of a 4d or 5d ion's spin.", "The remaining notes are on the crystal's structure and ground state.", "The gap in r²SCAN+U may be too narrow, but a U on Mo or W can also open a gap in a crystal that is really a metal.", "r²SCAN+U can choose the wrong magnetic order, or give one to a crystal that really has none.", "With a U, an order of the d orbitals can distort a crystal far more than it really does."], "caution": "Some of these results are doubtful; see the notes after them.", "structure": {"cell": {"a": 5.613, "b": 5.619, "c": 5.651, "alpha": 119.44, "beta": 91.23, "gamma": 118.53}, "sites": [["Sr", "2i", 0.2481, 0.4991, 0.7471], ["Mo", "1a", 0, 0, 0], ["Mo", "1f", 0.5, 0, 0.5], ["O", "2i", 0.2064, 0.9775, 0.271], ["O", "2i", 0.2263, 0.4911, 0.2843], ["O", "2i", 0.3131, 0.0542, 0.8034]], "relaxed_in": "r²SCAN+U (U = 2.7 eV on Mo)", "starting_structure": "a calculated one from the Alexandria database"}, "values": {"band_gap_eV": 1.14, "gap_type": "indirect", "least_direct_gap_eV": 1.25, "sizes_of_the_largest_moments_within_atomic_spheres_μB": {"Mo": 0.97}}, "ground_state": {"method": "r²SCAN+U", "program": "dft", "energy_above_hull_meV_per_atom": 0, "band_gap_eV": 1.01, "magnetic_order": "antiferromagnetic"}, "notes_on_the_results": {"notes": ["HSE06 can hold up moments and open a false gap in a compound of a 4d or 5d metal that is really a metal, as many ruthenates and molybdates are.", "The remaining notes are on the crystal's structure and ground state.", "The crystal's relaxation began in space group C2/m with 10 atoms in the primitive cell, and didn't keep that symmetry."]}, "run_times": {"this_property": ["HSE06 single point with band energies (20 atoms, 36 k-points, bands at 8 k-points, spin-polarised): 67 s on 16 vCPUs (AMD EPYC).", "PBEsol+U single point, 2 runs (20 atoms, 12 k-points, spin-polarised): 7 to 8 s each on 4 vCPUs.", "PBEsol+U search for the lowest filling of the orbitals (20 atoms, 12 k-points, spin-polarised, light settings): 39 s on 4 vCPUs (AMD EPYC).", "HSE06 single point with band energies (20 atoms, 36 k-points, bands at 8 k-points, spin-polarised): 12 min on 16 vCPUs (Intel Xeon).", "Together these used 3.5 vCPU-hours."]}}